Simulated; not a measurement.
{"formula": "Rb2PtNp3O12", "space_group": "R-3m", "property": "band gap", "method": {"name": "HSE06, without phonons or spin–orbit coupling", "program": "dft", "known_error": "We have no test on such magnets, and in our tests on four magnetic dioxides of actinides HSE06 missed the measured gap by 0.3 eV on average."}, "notes": ["Spin–orbit coupling, which is left out, splits a partly filled f shell, and may change this gap markedly.", "Coordinates of k are in the reciprocal axes of the conventional cell.", "The remaining notes are on the crystal's structure and ground state.", "A partly filled 5f shell has several states in r²SCAN, and a calculation can end in one that is up to 0.1 eV per atom above the lowest, with another gap and another ranking of the magnetic orders.", "The ground state's moments on neptunium are the spins alone, without the orbital moments that spin–orbit coupling brings. The real moments on neptunium, and their order, may be quite different, or they may vanish.", "r²SCAN puts the filled 5f levels of neptunium too high and the empty ones too low, so the real gap may be much wider than r²SCAN's, as it was by 1.5 to 2 eV in our tests of three dioxides.", "r²SCAN can choose the wrong magnetic order, or give one to a crystal that really has none."], "caution": "The crystal's structure or ground state is in some doubt; see the notes after the results.", "values": {"band_gap_eV": 2.57, "gap_type": "direct", "valence_top_at": "zone-boundary point k = (0, 0, 1.5)", "conduction_bottom_at": "zone-boundary point k = (0, 0, 1.5)", "least_direct_gap_eV": 2.57, "band_gap_with_spin_orbit_eV": null}, "structure": {"cell": {"a": 7.794, "c": 17.801}, "sites": [["Rb", "6c", 0, 0, 0.3677], ["Pt", "3a", 0, 0, 0], ["Np", "9d", 0.5, 0, 0.5], ["O", "18h", 0.1233, 0.8767, 0.9399], ["O", "18h", 0.1274, 0.8726, 0.1943]], "relaxed_in": "r²SCAN", "starting_structure": "a calculated one from the Alexandria database"}, "ground_state": {"method": "r²SCAN", "program": "dft", "energy_above_hull_meV_per_atom": 34, "band_gap_eV": 1.35, "band_gap_with_spin_orbit_eV": 1.2, "magnetic_order": "ferrimagnetic", "kind_of_order_is_decided_in_this_method": false}, "notes_on_the_results": {"notes": ["Both edges belong to the majority spin.", "HSE06 with spin–orbit coupling isn't set up here for magnets. The change that the coupling makes in r²SCAN would leave a gap of 2.42 eV, but what it does to this partly filled shell there needn't hold in HSE06.", "The remaining notes are on the crystal's structure and ground state.", "The magnetic order is undecided, since the lowest states are too close to rank with confidence.", "The gap depends on the order: in r²SCAN and on the same k-points, another state, with opposed spins and no net moment, has a gap that is 0.07 eV wider."]}, "run_times": {"this_property": ["HSE06 single point with band energies, 2 runs (18 atoms, 3×3×3 k-mesh, bands at 5 k-points, spin-polarised): 4.0 to 7.5 min each on 16 vCPUs (Intel Xeon).", "PBEsol+U single point, 2 runs (18 atoms, 2×2×2 k-mesh, spin-polarised): 14 to 18 s each on 4 vCPUs (AMD EPYC).", "PBEsol+U search for the lowest filling of the orbitals (18 atoms, 2×2×2 k-mesh, spin-polarised, light settings): 26 s on 4 vCPUs (AMD EPYC).", "Together these used 3.1 vCPU-hours."]}}